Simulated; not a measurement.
{"formula": "V3Fe3Al2", "space_group": "R3m", "property": "plasma frequency and Fermi velocity", "method": {"name": "r²SCAN", "program": "The DFT code and BoltzTraP2 26.3.1", "known_error": "In our tests on 28 metals, its plasma frequencies missed the measured ones by 13% in the median and were mostly too high, most of all in the magnets Fe and FeSn, at 1.7 and 2.6 times the measured."}, "notes": ["BoltzTraP2 interpolated the bands from 663 irreducible k-points. The sums over the Fermi surface are at 300 K, without spin–orbit coupling. The plasma frequency is Drude's, unscreened. All electrons are taken to have one mean free path λ, which isn't calculated. Correlations that make electrons heavier are left out.", "These are the figures of the magnetic order that is given, and can change much with that order.", "The remaining notes are on the crystal's structure and ground state.", "r²SCAN puts the magnetic metals Cr, Fe and Co too low in energy beside many of their compounds, so one that has been made can seem unstable, most of all where that element is among its competing phases.", "r²SCAN can give a metal moments that are too large, or that the real one lacks, and can choose the wrong order.", "r²SCAN's large moments on V made several metals' volumes over 5% too large in our tests."], "caution": "Some of these results are doubtful; see the notes after them.", "values": {"plasma_frequency_eV": 0.22, "rms_fermi_velocity_1e5_m_per_s": 1.24, "resistivity_times_mean_free_path_1e-16_ohm_m2": null, "lowest_plasma_frequency_eV": 0.2, "highest_plasma_frequency_eV": 0.23, "resistivity_times_mean_free_path_along_best_axis_1e-16_ohm_m2": null, "resistivity_times_mean_free_path_along_worst_axis_1e-16_ohm_m2": null, "spin_polarisation_of_current_percent": 18}, "structure": {"cell": {"a": 4.079, "c": 20.116}, "sites": [["V", "3a", 0, 0, 0], ["V", "3a", 0, 0, 0.1275], ["V", "3a", 0, 0, 0.5048], ["Fe", "3a", 0, 0, 0.3764], ["Fe", "3a", 0, 0, 0.6265], ["Fe", "3a", 0, 0, 0.8769], ["Al", "3a", 0, 0, 0.2552], ["Al", "3a", 0, 0, 0.7474]], "relaxed_in": "r²SCAN", "starting_structure": "a calculated one from the Alexandria database"}, "ground_state": {"method": "r²SCAN", "program": "dft", "energy_above_hull_meV_per_atom": 54, "magnetic_order": "ferrimagnetic"}, "notes_on_the_results": {"notes": ["The plasma frequency is 0.23 eV in the ab plane and 0.20 along c, with a root mean square of 0.22.", "The resistivity times λ is 1200 × 10⁻¹⁶ Ω m² in the ab plane and 1700 along c, with a harmonic mean of 1300. A product of over 999 isn't given as a value, since it is only rough, and the k-mesh's noise can make it far too low.", "The mean plasma frequency is 0.17 eV for the majority spin and 0.14 eV for the minority spin, which add in squares. In these sums the two spins have 0.01 and 0.01 states per eV and atom, with root-mean-square velocities of 1.42 and 1.07 × 10⁵ m/s. With one relaxation time, the current's spin polarisation is 18%, in favour of the majority spin.", "In this method it has few carriers, whose number rests on a slight overlap of the bands, so these figures are only rough."]}, "run_times": {"this_property": ["r²SCAN single point with band energies, 5 runs (8 atoms, 864 k-points, spin-polarised): from 20 s (bands at 98 k-points) to 35 s (bands at 663 k-points) on 16 vCPUs (AMD EPYC), summing to 2.3 min.", "BoltzTraP2, band interpolation and Boltzmann transport, 3 runs (8 atoms, 10 bands): from 4 s (98 irreducible k-points) to 7 s (663 irreducible k-points) on 4 vCPUs (AMD EPYC), summing to 15 s.", "Together these used 38 vCPU-minutes."]}}